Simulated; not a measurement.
{"formula": "GaSb", "space_group": "F-43m", "property": "the band gap in LAK, TASK, mTASK or HLE17, semilocal stand-ins for a hybrid", "method": {"name": "a meta-GGA made for gaps, starting from the crystal as relaxed in r²SCAN+rVV10", "program": "VASP 6.6.1", "settings": {"functional": "mTASK"}, "run_in": "mTASK", "in_general": "Each meta-GGA is self-consistent on the ground state's structure and magnetic order, without spin–orbit coupling. In our tests against measured gaps, mean errors for s–p semiconductors and wide-gap insulators were: TASK +0.1 and −0.5 eV, mTASK +0.4 and +0.5, LAK −0.2 and −2.4, HLE17 −0.3 and −1.7, and r²SCAN −0.6 and −2.5. All were low for oxides with empty d shells, and TASK averaged −0.7 in oxides and fluorides. VASP gives the levels, and our own scripts find the band edges. Any check in GPAW calls Libxc through a wrapper of our own for LAK and HLE17, and makes some of its PAW files afresh."}, "values": {"band_gap_in_mTASK_in_eV": 0.89, "excess_of_the_least_direct_gap_over_the_band_gap_in_mTASK_in_eV": 0}, "structure": {"cell": {"a": 6.104}, "sites": [["Ga", "4a", 0, 0, 0], ["Sb", "4c", 0.25, 0.25, 0.25]], "relaxed_in": "r²SCAN+rVV10", "starting_structure": "a calculated one from the Materials Project"}, "notes_on_the_results": {"notes": ["Band gap in mTASK, by VASP, on the structure that r²SCAN+rVV10 gave: 0.89 eV, direct, at Γ.", "Band gap in r²SCAN+rVV10 itself, by our DFT code in the ground state: 0.51 eV, direct, at Γ."]}, "run_times": {"this_calculation": ["VASP, mTASK ground state and band-edge search (2 atoms, 7×7×7 k-mesh): 28 s on 16 vCPUs (AMD EPYC)."]}}